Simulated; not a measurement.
{"formula": "Ag2GaSbS4", "space_group": "Pmn2_1", "property": "lattice thermal conductivity", "of": {"temperature_K": 300}, "method": {"name": "the phonons' Boltzmann equation with three-phonon, four-phonon and isotope scattering, and wave-like tunnelling between branches, on forces from r²SCAN", "program": "The DFT code, phono3py 4.13 and FourPhonon 1.3, with our own scripts for the force constants", "known_error": "In our test of r²SCAN near 300 K on 7 crystals with such strongly damped phonons, it was typically a factor of 1.4 from the measured value, and mostly too low."}, "notes": ["The crystal is taken as perfectly ordered, and any mixing of its elements on one kind of site, as in a solid solution, would usually lower the conductivity, and greatly if their masses differ widely.", "The conductivity is a mean over directions, for the perfect lattice as it is at 0 K, whether or not that survives to this temperature.", "The force constants were fitted to the forces in 86 randomly displaced supercells, with Born charges found by perturbation theory with r²SCAN.", "The strongest bonds set the cubic forces' share, which says little of a loosely held atom.", "The carriers' medians are weighted by the heat that each mode carries, and that of the free path needn't be the product of the other two. These medians follow whichever modes still carry the heat, so more scattering can raise them.", "Branches are counted from the lowest at each wavevector.", "The phonons' mesh has 405 wavevectors, and a listed mode's share of the heat is that of all its equivalent wavevectors together. The modes nearest Γ also stand for the longer waves that the mesh misses, so their shares, and those of the lowest frequencies, depend on the mesh. The four-phonon rates are sampled at random, so the lifetime and share of a mode that is scattered mostly that way can be far off.", "Tunnelling between branches is in the conductivity, and is left out of the shares of the heat and of the medians.", "Wavevectors q are in the reciprocal axes of the conventional cell.", "The values leave out spin–orbit coupling.", "The remaining notes are on the crystal's structure and ground state.", "r²SCAN puts Cu's and Ag's filled d levels too high, so such a compound's gap is typically 0.6 to 1.1 eV too narrow, and can close."], "caution": "Some of these results are doubtful; see the notes after them.", "structure": {"cell": {"a": 9.024, "b": 6.586, "c": 6.236}, "sites": [["Ag", "4b", 0.2443, 0.1884, 0], ["Ga", "2a", 0, 0.3508, 0.4972], ["Sb", "2a", 0, 0.7246, 0.9722], ["S", "2a", 0, 0.3596, 0.8721], ["S", "2a", 0, 0.6798, 0.3718], ["S", "4b", 0.2118, 0.1937, 0.4049]], "relaxed_in": "r²SCAN", "starting_structure": "a calculated one from the Alexandria database"}, "values": {"conductivity_W_per_m_K": 0.9, "conductivity_by_axis_W_per_m_K": {"a": 1.1, "b": 0.64, "c": 0.99}, "isotopically_pure_conductivity_W_per_m_K": 0.9, "conductivity_in_100_nm_grains_W_per_m_K": 0.67, "conductivity_by_axis_within_one_100_nm_grain_W_per_m_K": {"a": 0.87, "b": 0.47, "c": 0.68}, "frequency_below_which_heat_is_carried_in_100_nm_grains_cm-1": {"50%": 28, "90%": 139}, "percent_of_heat_by_the_lowest_three_branches_in_100_nm_grains": 70, "lattice_thermal_diffusivity_mm2_per_s": 0.54, "isochoric_heat_capacity_MJ_per_m3_K": 1.66, "heat_carriers": {"median_free_path_nm": 31, "median_speed_km_per_s": 1.6, "median_lifetime_ps": 16, "percent_of_heat_capacity_that_carries_half_the_heat": 0.36}, "frequency_below_which_heat_is_carried_cm-1": {"50%": 24, "90%": 83}, "percent_of_heat_by_frequency_cm-1": {"0 to 20": 35, "20 to 40": 45, "40 to 60": 6, "60 to 80": 4, "80 to 100": 2, "100 to 120": 0, "120 to 140": 1, "140 to 160": 2, "over 160": 4}, "percent_of_heat_by_branch": {"1": 23, "2": 32, "3": 23, "4": 2, "5": 1, "6": 1, "7 to 48": 17}, "modes_that_carry_the_most_heat": [{"branch": 3, "at": "q = (0, 0, 1/9)", "equivalent_wavevectors": 2, "frequency_cm-1": 24, "speed_km_per_s": 3.8, "lifetime_ps": 42, "percent_of_heat": 7.9}, {"branch": 2, "at": "q = (1/5, 0, 0)", "equivalent_wavevectors": 2, "frequency_cm-1": 15, "speed_km_per_s": 1.9, "lifetime_ps": 79, "percent_of_heat": 4.8}, {"branch": 3, "at": "q = (0, 1/9, 0)", "equivalent_wavevectors": 2, "frequency_cm-1": 19, "speed_km_per_s": 3.2, "lifetime_ps": 35, "percent_of_heat": 4.3}, {"branch": 2, "at": "q = (0, 0, 1/9)", "equivalent_wavevectors": 2, "frequency_cm-1": 11, "speed_km_per_s": 1.7, "lifetime_ps": 99, "percent_of_heat": 3.7}, {"branch": 2, "at": "q = (1/5, 1/9, 1/9)", "equivalent_wavevectors": 8, "frequency_cm-1": 21, "speed_km_per_s": 1.7, "lifetime_ps": 26, "percent_of_heat": 3.5}, {"branch": 3, "at": "q = (0, 1/9, 1/9)", "equivalent_wavevectors": 4, "frequency_cm-1": 26, "speed_km_per_s": 3.0, "lifetime_ps": 16, "percent_of_heat": 3.1}, {"branch": 2, "at": "q = (0, 1/9, 1/9)", "equivalent_wavevectors": 4, "frequency_cm-1": 16, "speed_km_per_s": 1.9, "lifetime_ps": 37, "percent_of_heat": 3.0}, {"branch": 1, "at": "q = (0, 1/9, 1/9)", "equivalent_wavevectors": 4, "frequency_cm-1": 14, "speed_km_per_s": 1.6, "lifetime_ps": 41, "percent_of_heat": 2.4}], "heat_capacity_weighted_anharmonic_linewidth_percent_of_frequency": 5.1, "cubic_forces_at_classical_thermal_displacements_percent_of_harmonic": 23, "four_phonon_percent_of_heat_carrying_phonons_scattering": 17, "tunnelling_percent_of_conductivity": 18}, "ground_state": {"method": "r²SCAN", "program": "dft", "energy_above_hull_meV_per_atom": 62, "magnetic_order": "none"}, "notes_on_the_results": {"notes": ["The conductivity would be 18% higher without four-phonon scattering, and unchanged in the relaxation-time approximation.", "Our own correction for the longest sound waves, which phono3py's mesh samples poorly, gives 15% of the conductivity.", "The grains' walls are taken to scatter every phonon. The conductivity in grains includes 0.17 W/(m K) of tunnelling, which was calculated again with the walls' scattering added to the modes' widths. The values by axis within one grain include tunnelling.", "Tunnelling isn't calculated again for the mean values without four-phonon scattering and with one isotope of each element, but is held at 0.16 W/(m K).", "By the fitted force constants, the lowest optical mode at Γ is 39 cm⁻¹, moving the atoms mostly along a, with 89% of its kinetic energy on Ag and 11% on S; and the lowest mode of the waves that double the cell, at q = (0, 1/2, 0), is 25 cm⁻¹, moving the atoms mostly along c, with 40% of its kinetic energy on Ag, 27% on Sb, 21% on S and 12% on Ga. Under 40 cm⁻¹ the fit can be off by tens of cm⁻¹, and can hide a weak instability. A mode can be low because its atoms are heavy, so these shares needn't show which atom is held most loosely.", "At 300 K its phonons are strongly damped. Heat then also shifts their frequencies, which is left out, and can change the value by a third or more.", "A separate calculation of its harmonic spectrum, by frozen waves, found no imaginary mode at its own wavevectors."]}, "run_times": {"this_property": ["Drawing of randomly displaced supercells: 2 s on 4 vCPUs (Intel Xeon).", "r²SCAN single point, 90 runs: from 15 s (48 atoms, 2×2×2 k-mesh) to 1.9 min (64 atoms, 18 k-points) on 16 vCPUs, summing to 65 min.", "r²SCAN DFPT permittivity and Born charges with their ground state (16 atoms, 54 k-points, 567-point k-mesh for the density and further k-points of its own for the field's response): 3.4 min on 16 vCPUs (Intel Xeon).", "phono3py and FourPhonon, phonon Boltzmann transport with three-phonon scattering and randomly sampled four-phonon processes, after a fit of force constants to given forces (16 atoms, 405 three-phonon q-points): 9.2 min on 16 vCPUs (AMD EPYC).", "Together these used 21 vCPU-hours."]}}